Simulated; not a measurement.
{"formula": "CsZnMnCl5", "space_group": "C2/c", "property": "band gap", "method": {"name": "HSE06, without phonons or spin–orbit coupling", "program": "dft"}, "notes": ["Whether the gap is direct is judged in the zone of the magnetic cell, which is twice as large as the crystal's primitive cell and folds its bands.", "Excitations within a partly filled d shell can absorb light far below this gap.", "The remaining notes are on the crystal's structure and ground state.", "r²SCAN+U+rVV10 can choose the wrong magnetic order, or give one to a crystal that really has none."], "structure": {"cell": {"a": 8.85, "b": 11.838, "c": 9.155, "beta": 111.82}, "sites": [["Cs", "4e", 0, 0.3498, 0.25], ["Zn", "4e", 0, 0.6933, 0.25], ["Mn", "4a", 0, 0, 0], ["Cl", "4e", 0, 0.0652, 0.25], ["Cl", "8f", 0.1032, 0.1981, 0.6048], ["Cl", "8f", 0.1951, 0.4132, 0.9338]], "relaxed_in": "r²SCAN+U+rVV10 (U = 1.7 eV on Mn)", "starting_structure": "a calculated one from the Alexandria database"}, "values": {"band_gap_eV": 4.93, "gap_type": "indirect", "least_direct_gap_eV": 5.09, "sizes_of_the_largest_moments_within_atomic_spheres_μB": {"Mn": 4.43}}, "ground_state": {"method": "r²SCAN+U+rVV10", "program": "dft", "energy_above_hull_meV_per_atom": 43, "band_gap_eV": 4.11, "magnetic_order": "antiferromagnetic"}, "notes_on_the_results": {"on_the_method": {"known_error": "We have no test on such salts of divalent manganese, and in our tests on ten ionic halides without moments, to which it gave 4 to 6 eV, HSE06 was 1.1 to 2.6 eV narrower than the measured band gap."}}, "run_times": {"this_property": ["HSE06 single point with band energies (32 atoms, 8 k-points, bands at 4 k-points, spin-polarised): 30 s on 32 vCPUs (AMD EPYC)."]}}